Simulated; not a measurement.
{"formula": "Co3Sn2S2", "space_group": "R-3m", "property": "a calculation that gave no result", "of": {"calculation": "magnetocrystalline anisotropy", "settings": {"functional": "r2SCAN", "self-consistent": false}}, "method": {"name": "magnetocrystalline anisotropy, for the crystal as relaxed in r²SCAN", "program": "dft"}, "notes": ["The remaining notes are on the crystal's structure and ground state.", "r²SCAN can give a metal moments that are too large, or that the real one lacks, and can choose the wrong order.", "r²SCAN puts the magnetic metals Cr, Fe and Co too low in energy beside many of their compounds, so this crystal's energy above the hull may be too high."], "caution": "The crystal's structure or ground state is in some doubt; see the notes after the results.", "structure": {"cell": {"a": 5.362, "c": 13.011}, "sites": [["Co", "9d", 0.5, 0, 0.5], ["Sn", "3a", 0, 0, 0], ["Sn", "3b", 0, 0, 0.5], ["S", "6c", 0, 0, 0.2804]], "relaxed_in": "r²SCAN", "starting_structure": "a measured one from the Crystallography Open Database"}, "ground_state": {"method": "r²SCAN", "program": "dft", "energy_above_hull_meV_per_atom": 20, "magnetic_order": "ferromagnetic", "kind_of_order_is_decided_in_this_method": false}, "notes_on_the_results": {"notes": ["The anisotropy is not settled, since the spins' response to spin–orbit coupling comes out unstable. An unstable response may be the method's fault, or the calculated collinear order may be no minimum.", "The remaining notes are on the crystal's structure and ground state.", "The magnetic order is undecided, since the lowest states are too close to rank with confidence."]}, "run_times": {"this_calculation": ["r²SCAN single point with force-theorem magnetic anisotropy, stopped by an error, 3 runs (7 atoms, 7×7×7 k-mesh, spin-polarised): 19 to 28 s each on 16 vCPUs, summing to 66 s."]}}